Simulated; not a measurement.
{"formula": "HfS2", "space_group": "P-3m1", "property": "point defect", "of": {"defect": "Al on Hf's site"}, "method": {"name": "HSE06 supercell at one k-point, with the atoms held where r²SCAN+rVV10 left them after a search in PBEsol, and corrected for its size", "program": "VASP 6.6.1, with our DFT code for the band gap and the permittivities, and pydefect 0.10.1 for the correction", "known_error": "Only two deep acceptors' levels were checked, which were 0.06 and 0.13 eV deeper than measured; it binds localised holes less deeply than our study in r²SCAN, by up to 2 eV in the widest gaps."}, "notes": ["Charges from +1 to −1 were calculated, in a supercell of 54 atoms whose images lie 10.9 Å apart. There, at one mean-value k-point, away from Γ, VASP relaxed seven defect structures with PBEsol, and then, with r²SCAN+rVV10, the best at each charge that the defect held. A relaxation stops, often at its first step in the second functional, once it is predicted to gain under 4 meV more in the first or 8 meV in the second, and that gain is counted. One that runs out of steps may have up to 50 meV left. The size correction (after Kumagai and Oba) uses a static permittivity of 5 to 36 by axis.", "VASP then ran HSE06 on three of the defect's structures and on the perfect cell, with the atoms held. Those are the states that were stable in r²SCAN or might become so, and the hybrid hasn't tested any other charge. The valence-band top is the perfect cell's highest level, moved by r²SCAN's step from its k-point to the true top, and the gap of 1.9 eV is HSE06's by our DFT code. These values leave out spin–orbit coupling, which hardly changes the ground state's gap.", "Only the nearest neighbours are listed, so longer bonds may be left out.", "The remaining notes are on the crystal's structure and ground state.", "A crystal with this formula and space group has been made, but this one began from another, predicted structure, and needn't have the same arrangement of atoms.", "The gap in r²SCAN+rVV10 is typically 20 to 30% too narrow, by our tests."], "caution": "Some of these results are doubtful; see the notes after them.", "values": {"host_band_gap_eV": 1.86, "stable_charges": [1, -1], "further_charges_may_be_stable": true, "transition_levels": [{"charges": "+1/-1", "above_valence_band_eV": 0.24, "below_conduction_band_eV": 1.62}]}, "structure": {"cell": {"a": 3.63, "c": 5.88}, "sites": [["Hf", "1a", 0, 0, 0], ["S", "2d", "1/3", "2/3", 0.2446]], "relaxed_in": "r²SCAN+rVV10", "starting_structure": "a guess, made by putting other elements into another crystal's structure, and relaxing or resizing it with learned potentials"}, "ground_state": {"method": "r²SCAN+rVV10", "program": "our DFT code", "energy_above_hull_meV_per_atom": 0, "magnetic_order": "none"}, "notes_on_the_results": {"notes": ["As the Fermi level rises through the gap, the defect's charge goes from +1 to −1. (+1/−1) lies 0.24 eV above the valence-band top and 1.62 eV below the conduction-band bottom. It takes more than one electron at once (negative U), and there the charge 0 lies 0.17 eV higher.", "Counting from the valence-band top, the study from r²SCAN+rVV10's energies, in the same gap, has (0/−1) at 0.19 eV. That study's energy at a charge of 0 isn't plain r²SCAN's, whose self-interaction tends to spread a carrier. The trapped hole's energy is taken from its orbital, as calculated in the same structure without that carrier.", "At a charge of −1, it has 6 S at 2.46 Å, where Hf had 6 S at 2.54 Å. At a charge of +1, it has 6 S at 2.29 to 2.51 Å, where Hf had 6 S at 2.54 Å, and lies 0.5 Å off the site.", "No starting structure put a second hole into the first one's distortion, so a state with two may lie lower than any here, which would deepen its level or add one.", "The remaining notes are on the crystal's structure and ground state.", "The crystal's relaxation began in space group P-3m1 with 9 atoms in the primitive cell, and ended within 0.03 Å of a smaller cell in that group.", "Only estimates put some other structures of this formula higher, so one may still be lower. They rest on stored DFT results in our DFT code's r²SCAN, shifted by a fit to the scale of our DFT code's r²SCAN+rVV10. Only the shift depends on structures that a learned potential relaxed."]}, "run_times": {"this_property": ["Our DFT code, r²SCAN single point, 2 runs (3 atoms): 4 s (196 k-points) and 5 s (700 k-points) on 4 vCPUs (AMD EPYC).", "Our DFT code, r²SCAN single point with band energies, 3 runs (3 atoms): from 6 s (196 k-points, bands at 119 k-points) to 6 s (320 k-points, bands at 4 k-points) on 4 vCPUs (AMD EPYC), summing to 18 s.", "Our DFT code, HSE06 single point with band energies (3 atoms, 288 k-points, bands at 4 k-points): 49 s on 16 vCPUs (Intel Xeon).", "Our DFT code, r²SCAN DFPT Γ-point phonons, permittivity and Born charges with their ground state (3 atoms, 288 k-points, further k-points of its own for the field's response): 27 s on 4 vCPUs (AMD EPYC).", "pydefect, finite-size charge corrections, 12 runs: 2 to 5 s each on 4 vCPUs, summing to 36 s.", "Its runs, timed or not, include those on the perfect crystal, and the semilocal search for the defect's structures."]}}